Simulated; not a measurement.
{"formula": "SiCl4", "space_group": "P2_1/c", "property": "Bader charges", "method": {"name": "r²SCAN+rVV10, with Bader's analysis of the density", "program": "our DFT code", "known_error": "In our tests on over 100 crystals, our DFT code's and VASP's mean charges of an element differed by 0.01 e in the median, and by about 0.3 e at most, in perchlorates, where our DFT code's match a calculation with all the electrons."}, "notes": ["A Bader charge is not an oxidation state: in a salt it's usually smaller, and in an alloy it also counts how the atoms share the space.", "Our own script averages the atoms' charges, and gives any maximum of the density on a bond between two like atoms of a non-metal or metalloid to those atoms.", "The remaining notes are on the crystal's structure and ground state.", "In a crystal of molecules, the gap in r²SCAN+rVV10 was typically 35 to 45% narrower than by G₀W₀ in our tests."], "values": {"mean_charges_e": {"Si": 3.01, "Cl": -0.75}, "mean_basin_volumes_Å3": {"Si": 4.3, "Cl": 33.0}}, "structure": {"cell": {"a": 9.422, "b": 6.268, "c": 9.489, "beta": 102.29}, "sites": [["Si", "4e", 0.2485, 0.0746, 0.3615], ["Cl", "4e", 0.075, 0.0715, 0.1941], ["Cl", "4e", 0.1969, 0.5768, 0.0319], ["Cl", "4e", 0.3065, 0.1206, 0.9159], ["Cl", "4e", 0.4166, 0.5775, 0.8034]], "relaxed_in": "r²SCAN+rVV10", "starting_structure": "a calculated one from the Materials Project"}, "ground_state": {"method": "r²SCAN+rVV10", "program": "our DFT code", "energy_above_hull_meV_per_atom": 0, "magnetic_order": "none"}, "run_times": {"this_property": ["Our DFT code, r²SCAN+rVV10 single point with Bader charges (20 atoms, 72 k-points): 17 s on 16 vCPUs (AMD EPYC)."]}}